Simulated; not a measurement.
{"formula": "GaSb", "space_group": "F-43m", "property": "a dopant's or impurity's charge states, levels and formation energy", "of": {"defect": "interstitial Pd"}, "series": ["Guests between the atoms in GaSb (F-43m)", "Pd between the atoms in different crystals"], "results": {"r²SCAN+rVV10": {"method": {"name": "r²SCAN+rVV10 supercell at one k-point, searched from several starting structures in PBEsol, corrected for its size, and set against HSE06's band edges, with the energies of the states that are stable or nearly so from a larger supercell of 128 atoms at four k-points", "program": "VASP 6.6.1 for the supercells and the alignment of the band edges, and our DFT code for the host's permittivities, gap in HSE06 and competing phases, with our own scripts for the search, the relaxations and the size correction", "known_error": "As it's run here, against 10 measured levels of interstitials (all in Si or Ge), this method was 0.08 eV off on average, or 7% of the gap (18% at worst), where guessing mid-gap is 27% off. Any that it didn't find in the gap (2) count as at its edge. That passed our mark. As it's run here, against 33 measured levels of 4d and 5d metals on a site (21 in Si or Ge), this method was 0.18 eV off on average, or 14% of the gap (35% at worst), and mostly too high, where guessing mid-gap is 26% off. Any that it didn't find in the gap (5) count as at its edge. That passed our mark. The tests of the method as it's run here weren't blind: the calculation, and our rules for which values count, were refined after results on those cases had been seen, though nothing was fitted to them. Formation energies were checked only for 8 interstitial 3d metals in Si, and were 0.43 eV (16%) from measured ones on average, and mostly too low.", "formation_energies": "They are VASP's, all lowered by 0.02 eV, which is our DFT code's difference from it on single points at a charge of 0, each with its own elements. That is because VASP's PAW files here are lighter."}, "values": {"host_band_gap_in_HSE06_eV": 0.88, "stable_charges": [0], "further_charges_may_be_stable": true, "transition_levels": [], "formation_energy_with_fermi_level_at_valence_band_top_eV": {"+2": 1.83, "+1": 1.68, "0": 1.56}, "formation_energy_with_fermi_level_in_mid_gap_eV": 1.56, "growth_for_these_energies": {"favours_the_defect": "most", "chemical_potentials_from_elements_at_0_K_eV": {"Pd": -0.97}, "in_equilibrium_with": ["solid PdSb₂ from the Materials Project", "solid PdGa from the Materials Project"]}}, "bader_charges": {"method": "Bader's partition of r²SCAN+rVV10's density in our DFT code, on VASP's structures and spins, in units of e. They are usually much smaller than formal charges.", "by_the_cell's_charge": {"0": {"guest": -0.41, "nearest_neighbours": [{"element": "Ga", "count": 3, "mean_charge": 0.39, "in_the_perfect_crystal": 0.37}, {"element": "Sb", "count": 3, "mean_charge": -0.32, "in_the_perfect_crystal": -0.37}]}}}, "second_code": {"method": "Our DFT code repeated the stable states in r²SCAN+rVV10 as single points on VASP's structures and spins, with its own PAW files and its own energies of the elements. It then searched each for a lower electronic state, with the spin free and the atoms held. The structures, the band edges, any change in a larger supercell and any hydrogen-like estimate are taken from the first calculation, so those aren't checked.", "formation_energy_from_the_elements_in_mid_gap": {"VASP_eV": 0.61, "dft_eV": 0.59, "difference_as_percent": -3.7}, "search_by_charge": {"0": "It found no state more than 0.05 eV lower."}}}, "HSE06": {"method": {"name": "HSE06 supercell at one k-point, with the atoms relaxed from where r²SCAN+rVV10 left them after a search in PBEsol, and corrected for its size, with r²SCAN+rVV10's changes of energy in a larger supercell of 128 atoms at four k-points", "program": "Our DFT code, after the semilocal runs in VASP 6.6.1, with our own scripts for the search, the relaxations and the size correction", "known_error": "As it's run here, against 9 measured levels of interstitials (all in Si or Ge), this method was 0.13 eV off on average, or 12% of the gap (28% at worst), where guessing mid-gap is 26% off. Any that it didn't find in the gap (2) count as at its edge. That missed our pass mark, since it lacked over a fifth of the levels. It gave no value for 1 more. As it's run here, against 33 measured levels of 4d and 5d metals on a site (21 in Si or Ge), this method was 0.12 eV off on average, or 10% of the gap (32% at worst), and mostly too high, where guessing mid-gap is 26% off. Any that it didn't find in the gap (6) count as at its edge. That passed our mark. The tests of the method as it's run here weren't blind: the calculation, and our rules for which values count, were refined after results on those cases had been seen, though nothing was fitted to them."}, "values": {"host_band_gap_eV": 0.88, "stable_charges": [0], "further_charges_may_be_stable": true, "transition_levels": []}}, "DD-RSH-CAM": {"method": {"name": "DD-RSH-CAM supercell at one k-point, with the atoms relaxed from where r²SCAN+rVV10 left them after a search in PBEsol, and corrected for its size, with r²SCAN+rVV10's changes of energy in a larger supercell of 128 atoms at four k-points", "program": "Our DFT code, after the semilocal runs in VASP 6.6.1, with our own scripts for the search, the relaxations and the size correction", "known_error": "As it's run here, against 9 measured levels of interstitials (all in Si or Ge), this method was 0.23 eV off on average, or 20% of the gap (54% at worst), and mostly too high, where guessing mid-gap is 26% off. Any that it didn't find in the gap (2) count as at its edge. That missed our pass mark, since it lacked over a fifth of the levels. It gave no value for 1 more. As it's run here, against 31 measured levels of 4d and 5d metals on a site (21 in Si or Ge), this method was 0.17 eV off on average, or 13% of the gap (32% at worst), and mostly too high, where guessing mid-gap is 25% off. Any that it didn't find in the gap (6) count as at its edge. That passed our mark. It gave no value for 2 more. The tests of the method as it's run here weren't blind: the calculation, and our rules for which values count, were refined after results on those cases had been seen, though nothing was fitted to them."}, "values": {"host_band_gap_eV": 1.01, "stable_charges": [0], "further_charges_may_be_stable": true, "transition_levels": []}}}, "agreement": "The functionals r²SCAN+rVV10, HSE06 and DD-RSH-CAM agree that this defect stays neutral, with no donor or acceptor level. Further charges may be stable in each. These results aren't independent: the hybrids start from r²SCAN+rVV10's structures and spins, or from each other's, and try no other charge, and r²SCAN+rVV10 takes HSE06's band edges.", "formation_energy_from_the_elements_in_mid_gap": {"about": "The guest comes from its element at 0 K, and any atom that it replaces returns to its own, so no compound limits their chemical potentials. The Fermi level is in the middle of HSE06's gap, and each method has its own lowest charge there. The elements have r²SCAN's structures and magnetic orders in each method, but for weak moments and moves worth under 0.05 eV, and any change that r²SCAN found in a larger supercell is added in each. Unless it's noted otherwise, the r²SCAN and rev-vdW-DF2 values are VASP's, shifted by our DFT code's difference from it on single points in r²SCAN. The HSE06 value comes from the same code and supercells as its levels, with no dispersion forces. The rev-vdW-DF2 value comes from single points in VASP on r²SCAN's structures and spins, at each charge within 0.5 eV of the lowest in r²SCAN. HSE06's and rev-vdW-DF2's formation energies haven't been checked against measurements. HSE06's value rests on elemental Pd, and a hybrid is poorly suited to a metal with partly filled d bands.", "r²SCAN+rVV10": {"program": "VASP, shifted towards our DFT code", "charge": 0, "energy_eV": 0.59}, "HSE06": {"program": "our DFT code", "charge": 0, "energy_eV": 0.23, "by_charge_with_fermi_level_at_valence_band_top_eV": {"0": 0.23}}, "rev-vdW-DF2": {"program": "VASP, shifted towards our DFT code", "charge": 0, "energy_eV": 0.64}, "agreement": {"on_the_sign": "they agree", "spread_eV": 0.41, "spread_as_percent_of_the_mean_size": 84}}, "explaining_quantities": {"about": "These are for the first supercell, and the charges that came out stable, except those whose energy is only an estimate. Each functional relaxes from the last one's structure, and stops once it's predicted to gain under 8 meV more (16 in r²SCAN, after its first step), so distances may be a few hundredths of an Å off its own minimum, or still the last one's. One k-point can split bonds that should be equal, by as much as 6% for a soft centre in a narrow gap, and so a splitting of that size doesn't show a real distortion. A guest's move off its site may be false too. Orbitals are Kohn–Sham ones at the supercell's one k-point, which misses the band edges, and count from that functional's own valence-band top with no correction for the cell's charge, so they aren't transition levels. The nearest atoms needn't all be bonded.", "host_band_edges_on_r²SCAN+rVV10's_structure_with_the_mean_potentials_aligned": {"r²SCAN+rVV10": {"valence_band_top_eV": 0.0, "conduction_band_bottom_eV": 0.5}, "HSE06": {"valence_band_top_eV": -0.2, "conduction_band_bottom_eV": 0.67}}, "host_static_permittivity_in_r²SCAN_principal_values": [16.3, 16.3, 16.3], "r²SCAN+rVV10": {"moments_and_shares": "within VASP's atomic spheres", "by_charge": {"0": {"no_atom_moved_in_this_functional": true, "nearest_atoms_Å": {"Ga": [2.52, 2.55, 2.56], "Sb": [2.71, 2.72, 2.72]}, "largest_move_of_a_host_atom_Å": 0.14, "the_cell's_moment_μB": 0, "highest_filled_orbital": {"eV": -0.08, "percent_on_the_guest": 5}, "lowest_empty_orbital": {"eV": 1.22, "percent_on_the_guest": 2}}}}, "HSE06": {"moments_and_shares": "Hirshfeld's and Voronoi's, in our DFT code", "by_charge": {"0": {"nearest_atoms_Å": {"Ga": [2.53, 2.56, 2.57], "Sb": [2.71, 2.71, 2.71]}, "largest_move_of_a_host_atom_Å": 0.13, "the_cell's_moment_μB": 0, "highest_filled_orbital": {"eV": -0.14, "percent_on_the_guest": 3}, "lowest_empty_orbital": {"eV": 1.63, "percent_on_the_guest": 2}}}}, "DD-RSH-CAM": {"moments_and_shares": "Hirshfeld's and Voronoi's, in our DFT code", "by_charge": {"0": {"nearest_atoms_Å": {"Ga": [2.53, 2.56, 2.57], "Sb": [2.71, 2.71, 2.71]}, "largest_move_of_a_host_atom_Å": 0.13, "the_cell's_moment_μB": 0, "highest_filled_orbital": {"eV": -0.13, "percent_on_the_guest": 2}, "lowest_empty_orbital": {"eV": 1.63, "percent_on_the_guest": 2}}}}}, "structure": {"host": {"relaxed_in": "r²SCAN+rVV10", "relaxed_by": "our DFT code", "cell": {"a": 6.105}, "sites": [["Ga", "4a", 0, 0, 0], ["Sb", "4c", 0.25, 0.25, 0.25]], "starting_structure": "a calculated one from the Materials Project"}, "defect_in_r²SCAN+rVV10": {"supercell_vectors_Å": [[9.157, 0.0, -9.157], [0.0, 9.157, -9.157], [9.157, 9.157, 0.0]], "the_16_nearest_atoms_from_the_guest_by_charge_Å": {"0": [["Ga", -0.94, -2.14, 0.95], ["Ga", 2.17, 0.95, 0.95], ["Ga", -0.96, 0.96, -2.17], ["Sb", 0.65, 2.54, -0.66], ["Sb", -2.56, -0.62, -0.66], ["Sb", 0.68, -0.63, 2.56], ["Ga", 2.1, -2.08, -2.11], ["Sb", 0.59, -3.64, -0.6], ["Sb", 0.58, -0.59, -3.67], ["Sb", 3.67, -0.59, -0.59], ["Sb", -2.37, 2.37, 2.36], ["Ga", -0.89, 3.99, 0.88], ["Ga", -0.9, 0.9, 4.0], ["Ga", -4.01, 0.91, 0.9], ["Sb", -2.46, -3.64, 2.46], ["Ga", 2.23, 3.94, -2.24]]}}}, "notes": {"on all the methods": ["Charges from +4 to 0 were calculated, in a supercell of 54 atoms whose images lie 12.9 Å apart. There, at one mean-value k-point, away from Γ, VASP relaxed 115 defect structures with PBEsol, and then, with r²SCAN+rVV10, the best at each charge that the defect held. A relaxation stops, often at its first step in the second functional, once it is predicted to gain under 4 meV more in the first or 8 meV in the second (16 after its first step), and that gain is counted. One that runs out of steps may have up to 50 meV left. The size correction (after Kumagai and Oba) uses a static permittivity of 16.3. Across a direct gap of only 0.53 eV that permittivity may be too large, and so the correction too small. Of the structures in PBEsol, 84 began from random places, at charges of +3, +2, +1 and 0, and 36 of these came to no usable end. An earlier best structure at each such charge was also relaxed further in PBEsol, towards a tolerance of 0.2 meV. Where PBEsol left other forms near the best there, the lowest few were relaxed in r²SCAN+rVV10 too. Last, seven in PBEsol began from the best structure of a nearby charge. That stage found no clearly lower state that is counted. Since the first supercell's size can decide between close structures, three more of them, at a charge of 0, were relaxed in r²SCAN+rVV10 in a larger one too. No clearly lower state came of that.", "Only its likeliest places and some random ones were calculated, so a lower one may have been missed.", "A guest that takes a host atom's site, and leaves that atom between the others, can count as this defect too, but the search often misses such forms. The values aren't compared with those of the two as separate defects, which may cost less.", "Only the nearest neighbours are listed, so longer bonds may be left out.", "Every value leaves out spin–orbit coupling, which in r²SCAN+rVV10 narrows the host's gap by 0.22 eV (42%).", "The host was relaxed with its symmetry kept. On a coarser k-mesh that both codes took, VASP's gap with the supercell's PAW files differs from our DFT code's in HSE06 by +0.007 eV (+0.8%), and in DD-RSH-CAM by +0.060 eV (+5.9%). The conduction-band bottom is set by our DFT code's gap, so depths below it from VASP's cells would change by as much against VASP's own.", "DD-RSH-CAM's share of exact exchange comes from the electronic permittivity in r²SCAN, and wasn't made self-consistent. Fitted to the screening in the random-phase approximation on r²SCAN's bands, its inverse range is 1.16 Å⁻¹.", "The search can still miss a lower structure. In 91 settled defects of a random sample, twelve further random starting structures at each charge that they held lowered the least energy at some Fermi level by over 0.1 eV in 11, in r²SCAN's first supercell. The median of those falls was 0.4 eV (17% of the gap), and the largest 1.9 eV. Counting unstable charges too, 27 of 424 states fell by over 0.1 eV. This record's search had one more round than was tested there, and how often that still misses a structure wasn't measured.", "To scale any error here, 0.1 eV is 11% of this crystal's gap in HSE06. The tests and other runs of ours that the methods' notes cite mostly used earlier builds of the programs."], "on r²SCAN+rVV10": ["Aligned by the mean electrostatic potential, HSE06's valence-band top lies 0.20 eV below r²SCAN+rVV10's, and its conduction-band bottom 0.18 eV above r²SCAN+rVV10's, whose gap is 0.50 eV with the supercell's settings. Unless it is said below, a deep level stays put while those edges move, so its depth changes by that edge's shift.", "With r²SCAN+rVV10, VASP also relaxed the states that are stable or nearly so in a larger supercell, of 128 atoms whose images lie 17.3 Å apart, and corrected them likewise. That changed their energies by +0.05 eV at +2, +0.06 eV at +1 and +0.07 eV at 0. In that cell they and the perfect crystal were last relaxed with four k-points in place of one, which by itself changed their energies by up to 0.05 eV, except that a state with a trapped or a widely spread carrier kept one, and takes that change from a state without it. The results include those changes, while the structures are the first cell's. Any other charge takes the change of the nearest one that was repeated. Counting from the valence-band top, the first cell alone gave no level in the gap.", "The defect is neutral at every Fermi level, with no level in the gap. No positive state was found to be stable in the gap (though the crossing (+1/0) lies only 0.11 eV inside the valence band).", "At a charge of 0, it has 3 Ga at 2.52 to 2.56 Å and 3 Sb at 2.71 Å.", "At a charge of +2 it or the atoms near it can rearrange, but the best such structure that was found misses being stable by 0.27 eV where it comes nearest: it has 3 Ga at 2.60 to 2.62 Å and 3 Sb at 2.64 to 2.67 Å.", "From its element at 0 K, whatever else that would form, it costs 0.97 eV less.", "Where Pd has a partly filled d or f shell, its levels are less sure, since r²SCAN misplaces such a shell. No run was made at a negative charge, since the search stops where PBEsol shows no level of the defect's own for more electrons, so such a state isn't ruled out. At a charge of +1 the defect misses being stable only because an empty level with a wide orbital is taken to move with the valence-band top. If that level is really the defect's own, the defect may turn positive in the gap after all.", "With the Fermi level at the valence-band top, the formation energy is 3.65 eV at a charge of +4 and 2.65 eV at +3. By these runs those charges are never stable, and in a larger cell the defect may not keep them.", "At a charge of +1, where it isn't stable, the last carriers may be the band's own, which only so small a cell holds near the defect.", "The chemical potentials rest on energies at 0 K in r²SCAN+rVV10, by our DFT code, of the elements, the host and any competing phases, each relaxed within its symmetry and searched for lower magnetic states in small cells. Those phases were picked from lists of known and predicted crystals by earlier calculations and learned potentials' estimates, so one may have been missed. Unmeasured cells that seem to be only the host with a little of the guest weren't counted."], "on HSE06": ["Our DFT code then relaxed the perfect cell and five of the defect's structures in HSE06, on the same lattice but without dispersion forces. The perfect cell's atoms hardly moved. The valence-band top is the perfect cell's highest level, moved by HSE06's step from its k-point to the true top, and the gap of 0.9 eV is HSE06's by our DFT code.", "At each structure's end our DFT code searched for a lower electronic state, with the net spin free. The atoms were held in that search, so it can miss a state that is lower only once they have moved. For the states that count it found none more than 0.03 eV lower.", "With r²SCAN+rVV10, VASP also relaxed the states that are stable or nearly so in a larger supercell, of 128 atoms whose images lie 17.3 Å apart, and corrected them likewise. That changed their energies by +0.05 eV at +2, +0.06 eV at +1 and +0.07 eV at 0. In that cell they and the perfect crystal were last relaxed with four k-points in place of one, which by itself changed their energies by up to 0.05 eV, except that a state with a trapped or a widely spread carrier kept one, and takes that change from a state without it. HSE06 wasn't run in that cell, and its energies at those charges are given the same changes. Any other charge takes the change of the nearest one that was repeated.", "The defect is neutral at every Fermi level, with no level found in the gap. No positive state was found to be stable in the gap (though the crossing (+1/0) lies only 0.06 eV inside the valence band). No negative state was found to be stable in the gap.", "Counting from the valence-band top, the study from r²SCAN+rVV10's energies, in the same gap, has no level in the gap.", "At a charge of 0, it has 3 Ga at 2.53 to 2.57 Å and 3 Sb at 2.71 Å.", "The defect's own relaxation in HSE06 gained 0.02 eV at +4, 0.01 eV at +3, 0.03 eV at +2, 0.01 eV at +1 and 0.01 eV at 0.", "Where Pd has a partly filled d or f shell, its levels are less sure, since its starting structures and spins come from semilocal functionals, and a hybrid too can misplace such a shell. No run was made at a negative charge, since the search stops where PBEsol shows no level of the defect's own for more electrons, so such a state isn't ruled out."], "on DD-RSH-CAM": ["Our DFT code then relaxed the perfect cell and five of the defect's structures in DD-RSH-CAM, on the same lattice but without dispersion forces. The perfect cell's atoms hardly moved. The valence-band top is the perfect cell's highest level, moved by DD-RSH-CAM's step from its k-point to the true top, and the gap of 1.0 eV is DD-RSH-CAM's by our DFT code. DD-RSH-CAM's share of exact exchange falls from 100% at short range to 7% at long range, which is the inverse of the crystal's electronic permittivity, and is half way between at 0.4 Å.", "At each structure's end our DFT code searched for a lower electronic state, with the net spin free. The atoms were held in that search, so it can miss a state that is lower only once they have moved. For the states that count it found none more than 0.03 eV lower.", "With r²SCAN+rVV10, VASP also relaxed the states that are stable or nearly so in a larger supercell, of 128 atoms whose images lie 17.3 Å apart, and corrected them likewise. That changed their energies by +0.05 eV at +2, +0.06 eV at +1 and +0.07 eV at 0. In that cell they and the perfect crystal were last relaxed with four k-points in place of one, which by itself changed their energies by up to 0.05 eV, except that a state with a trapped or a widely spread carrier kept one, and takes that change from a state without it. DD-RSH-CAM wasn't run in that cell, and its energies at those charges are given the same changes. Any other charge takes the change of the nearest one that was repeated.", "The defect is neutral at every Fermi level, with no level found in the gap. No positive state was found to be stable in the gap (though the crossing (+1/0) lies only 0.04 eV inside the valence band). No negative state was found to be stable in the gap.", "Counting from the valence-band top, the study from r²SCAN+rVV10's energies, in HSE06's gap of 0.9 eV, has no level in the gap.", "At a charge of 0, it has 3 Ga at 2.53 to 2.57 Å and 3 Sb at 2.71 Å.", "The defect's own relaxation in DD-RSH-CAM gained 0.01 eV at +4, 0.01 eV at +3, 0.01 eV at +2, 0.01 eV at +1 and 0.01 eV at 0.", "Where Pd has a partly filled d or f shell, its levels are less sure, since its starting structures and spins come from semilocal functionals, and a hybrid too can misplace such a shell. No run was made at a negative charge, since the search stops where PBEsol shows no level of the defect's own for more electrons, so such a state isn't ruled out."]}, "run_times": ["HSE06 single point, with a search for lower states, in our DFT code (54 atoms): 275 s on 8 vCPUs (AMD EPYC).", "HSE06 relaxation, with a search for lower states, in our DFT code, 6 runs (54 to 55 atoms): 132 to 1,655 s each on 8 vCPUs (AMD EPYC, Intel Xeon).", "HSE06 band edges of the host in our DFT code (2 atoms): 5 s on 16 vCPUs (AMD EPYC).", "DD-RSH-CAM single point, with a search for lower states, in our DFT code (54 atoms): 374 s on 8 vCPUs (AMD EPYC).", "DD-RSH-CAM relaxation, with a search for lower states, in our DFT code, 6 runs (54 to 55 atoms): 316 to 2,153 s each on 8 vCPUs (Intel Xeon).", "DD-RSH-CAM band edges of the host in our DFT code (2 atoms): 7 s on 16 vCPUs (AMD EPYC).", "HSE06 single point of a reference in our DFT code (1 atoms): 12 s on 8 vCPUs (AMD EPYC).", "r²SCAN+rVV10 single point, with a search for lower states, in our DFT code, 2 runs (54 to 55 atoms): 69 to 187 s each on 8 vCPUs (Intel Xeon).", "r²SCAN+rVV10 single point of a reference in our DFT code (1 atoms): 4 s on 8 vCPUs (Intel Xeon)."]}